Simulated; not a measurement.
{"formula": "Sr2Pd", "space_group": "Pnma", "property": "vacancy", "of": {"defect": "Sr vacancy", "site": ["Sr", "4c", 0.0189, 0.25, 0.1675], "charge": 0}, "method": {"name": "r²SCAN supercell, relaxed in a fixed cell", "program": "dft", "known_error": "In 25 pure metals the vacancy's energy was 0.3 eV from the measured one on average and up to 1.1 eV off; no alloy or metallic compound was checked, and of magnetic compounds only two oxides, whose O vacancies were 0.3 and 0.9 eV too high."}, "notes": ["It is in a supercell of 48 atoms that repeats every 12.7 Å.", "In the compound the chemical potential of Sr is at most its element's, and wherever it is lower, the vacancy costs less by as much.", "An element's sites are numbered in the order in which the structure lists them."], "structure": {"cell": {"a": 8.36, "b": 4.778, "c": 9.829}, "sites": [["Sr", "4c", 0.0189, 0.25, 0.1675], ["Sr", "4c", 0.1489, 0.25, 0.5685], ["Pd", "4c", 0.2611, 0.25, 0.8804]], "relaxed_in": "r²SCAN", "starting_structure": "a calculated one from the Materials Project"}, "values": {"formation_energy_with_its_atom_put_in_its_element_eV": 0.53, "the_same_with_no_atom_moved_eV": 1.81, "element_as": "fcc Sr (space group Fm-3m, ferromagnetic in r²SCAN, unlike the real metal; the moments lower that metal by about 8 meV per Sr atom)", "change_of_net_moment_muB": 0.0}, "ground_state": {"method": "r²SCAN", "program": "dft", "energy_above_hull_meV_per_atom": 51, "magnetic_order": "none"}, "notes_on_the_results": {"notes": ["Of the sites that DFT relaxed, the cheapest is Sr1.", "Relaxing moves the nearest atoms: 5 Pd by 0.19 to 0.42 Å outwards; 5 Sr by 0.39 to 1.36 Å inwards.", "A learned potential (PET-OMat) gave DFT its first guesses, and found no other low minimum by pushing the atoms around this vacancy. From the undistorted crystal, DFT reached the same energy. Also relaxed: Sr2, 0.20 eV higher (its largest move is Sr's 0.55 Å). That comparison is only on the relaxation's coarser k-points.", "The remaining notes are on the crystal's structure and ground state.", "Another structure of this formula, one from Alexandria in space group C2/m, lies 39 meV per atom below the crystal."]}, "run_times": {"this_property": ["The learned potential PET-OMat, relaxations of a supercell with a vacancy (47 atoms, 2 defect positions): 45 s on 16 vCPUs (AMD EPYC).", "r²SCAN relaxation in a fixed cell, 5 runs (16 k-points): from 62 s (47 atoms, 5 steps) to 3.6 min (47 atoms, 9 steps) on 16 vCPUs (Intel Xeon), summing to 9.2 min.", "r²SCAN single point, 11 runs (47 atoms): from 33 s (16 k-points) to 6.3 min (16 k-points, spin-polarised) on 16 vCPUs, summing to 39 min.", "r²SCAN single point, 2 runs (12 atoms): 12 s (64 k-points) and 37 s (420 k-points) on 4 vCPUs (AMD EPYC).", "Together these used 13 vCPU-hours.", "Its runs, timed or not, include those on the perfect crystal, but not any shared ones behind its element's energy."]}}